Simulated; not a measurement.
{"formula": "YbCr2Si2", "space_group": "I4/mmm", "property": "orbital make-up of the electronic states", "method": {"name": "r²SCAN, with Löwdin's projections of the states", "program": "our DFT code", "known_error": "In our tests on 61 crystals, our DFT code and VASP agreed within 0.05 eV on a centre and 1 point on a share nine times in ten, but another choice of orbitals often changes a share by 10 to 60% of itself, and typically moves a centre by 0.1 eV, or by 0.3 for an early metal's d and 0.7 for a metal's p."}, "notes": ["Our DFT code projects the states on free atoms' orbitals, made orthogonal by Löwdin's method, and our own script averages over energy, so counts and shares are approximate.", "A shell's centre is the mean energy of the middle 80% of its filled states, over all its element's atoms, and its marks are the means around their 10% and 90% points. Its count includes its share of the bonds, so a formally empty shell has one too.", "Energies are from the Fermi level, and states are counted down to −12 eV, or −17 for Yb 5d, Cr 3d and Si 3p. A shell may have gaps between its marks, so its centre is a mean and needn't be a level. Weight in a distant band can pull a mark far out, and the centre too.", "Densities of states are of both spins, and are converged to about 5%, except beside narrow peaks and in dips. Those at the Fermi level are averaged over about 0.1 eV, so beside a steep edge they take in its tail.", "The rest of the states lies in shells that aren't named, such as most elements' outer s, or in no orbital, as between the atoms. Most metals' empty p shells aren't projected on, so their neighbours' counts and shares take in part of that weight.", "The d shell of Yb is wide enough to take in part of the neighbours' states, so its weight in the filled states and at the Fermi level can be too high.", "These states are calculated without spin–orbit coupling, which would split Yb 4f.", "The remaining notes are on the crystal's structure and ground state.", "r²SCAN binds trivalent Yb too weakly, by about 0.6 eV for each Yb atom beyond its usual error, and divalent YbCl₂ by 0.4, in our tests against measurement. It also puts Yb's filled 4f levels too high, which narrows the gap of a compound of divalent Yb or closes it.", "r²SCAN can give a metal moments that are too large, or that the real one lacks, and can choose the wrong order.", "r²SCAN's large moments on Cr made several metals' volumes over 5% too large in our tests."], "values": {"filled_shells": {"Yb 5d": {"electrons_per_atom": 2.1, "centre_eV": -3.48, "lower_mark_eV": -8.9, "upper_mark_eV": -0.5}, "Yb 4f": {"electrons_per_atom": 13.6, "centre_eV": -0.68, "lower_mark_eV": -1.0, "upper_mark_eV": -0.3}, "Cr 3d": {"electrons_per_atom": 5.0, "centre_eV": -1.98, "lower_mark_eV": -3.9, "upper_mark_eV": -0.7}, "Si 3p": {"electrons_per_atom": 3.1, "centre_eV": -2.97, "lower_mark_eV": -5.6, "upper_mark_eV": -0.9}}, "states_at_the_fermi_level_per_eV_per_atom": 0.98, "mean_states_per_eV_per_atom_in_ranges_from_the_fermi_level": {"−1.5 to 0 eV": 2.57, "−0.3 to 0 eV": null, "0 to 0.3 eV": 0.6, "0 to 1.5 eV": 0.52}, "shares_at_the_fermi_level_percent": {"Yb 4f": 65, "Cr 3d": 18, "Si 3p": 7, "Yb 5d": 6, "the rest": 3}, "states_at_the_fermi_level_per_eV_per_atom_of_its_element": {"Yb 5d": 0.29, "Yb 4f": 3.21, "Cr 3d": 0.45, "Si 3p": 0.18}}, "structure": {"cell": {"a": 3.955, "c": 10.826}, "sites": [["Yb", "2a", 0, 0, 0], ["Cr", "4d", 0, 0.5, 0.25], ["Si", "4e", 0, 0, 0.3908]], "relaxed_in": "r²SCAN", "starting_structure": "a calculated one from the Materials Project"}, "ground_state": {"method": "r²SCAN", "program": "our DFT code", "energy_above_hull_meV_per_atom": 0, "magnetic_order": "ferrimagnetic"}, "notes_on_the_results": {"notes": ["No value is given for the mean density of states from −0.3 to 0 eV, since the k-mesh may be too coarse for it.", "Within 1.5 eV of the Fermi level the density of states, per eV and atom and averaged over about 0.1 eV, is highest (7.40) at −0.75 eV. It stays above half of that from −0.88 to −0.63 eV. Within 1.5 eV of the Fermi level it is lowest (0.21) at +0.65 eV."]}, "run_times": {"this_property": ["Our DFT code, r²SCAN single point with density of states (5 atoms, 10×10×10 k-mesh, 18×18×18 k-mesh for the density of states, spin-polarised): 60 s on 16 vCPUs (AMD EPYC)."]}}